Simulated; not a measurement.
{"formula": "Sr2YCu2MnO7", "space_group": "Ima2", "property": "electric field gradients and quadrupole couplings", "method": {"name": "r²SCAN+U (U = 3 eV on Cu and 1.7 eV on Mn)", "program": "dft", "known_error": "In our tests on 74 crystals, none a known magnet or with a U, 83 quadrupole couplings lay typically 10% from the measured ones, but small ones can be far off, and in four salts with nearly degenerate d orbitals Fe's Mössbauer splittings were mostly 1.6 to 3 times too large."}, "notes": ["The gradients are for atoms at rest. Vzz is the tensor's principal value of largest size. A coupling is the size of eQVzz/h, for the isotope's tabulated quadrupole moment Q (Stone, IAEA, INDC(NDS)-0833, 2021). A site's number counts its element's sites in the structure's order.", "The gradients are those of the magnetic state, whose order, uneven filling of the orbitals or slight distortion can give a site a gradient or an asymmetry that the structure's symmetry forbids. Where it makes a site's atoms differ, the largest is given. An NQR line leaves out the hyperfine field of that order, which would split it.", "The remaining notes are on the crystal's structure and ground state.", "In our tests on ten oxides and oxychlorides of divalent Cu, the gap in r²SCAN with a U missed measured ones by 0.4 eV on average, and was from 1.0 too narrow to 0.4 too wide.", "r²SCAN+U can choose the wrong magnetic order, or give one to a crystal that really has none.", "Where Cu is beyond divalent, the gap and the moments can be false: r²SCAN with a U gave both to LaCuO₃, whose films are paramagnetic metals (Wang et al., arXiv:2504.07369, 2025)."], "caution": "The crystal's structure or ground state is in some doubt; see the notes after the results.", "structure": {"cell": {"a": 23.177, "b": 5.398, "c": 5.399}, "sites": [["Sr", "8c", 0.1489, 0.0068, 0], ["Y", "4a", 0, 0, 0.0026], ["Cu", "8c", 0.0719, 0.5007, 0.0023], ["Mn", "4b", 0.25, 0.5668, 0.0448], ["O", "4b", 0.25, 0.5936, 0.3975], ["O", "8c", 0.0624, 0.2469, 0.7556], ["O", "8c", 0.0623, 0.7474, 0.7497], ["O", "8c", 0.1723, 0.007, 0.4962]], "relaxed_in": "r²SCAN+U (U = 3 eV on Cu and 1.7 eV on Mn)", "starting_structure": "a calculated one from the Materials Project"}, "values": {"sites": {"Sr": {"Vzz_1e21_V_per_m2": -4.49, "asymmetry": 0.14, "isotope": "87Sr", "quadrupole_coupling_size_MHz": 33.1, "highest_NQR_line_MHz": 5.51}, "Y": {"Vzz_1e21_V_per_m2": -2.39, "asymmetry": 0.01}, "Cu": {"Vzz_1e21_V_per_m2": -9.71, "asymmetry": 0.0, "Vzz_axis": "along a", "isotope": "63Cu", "quadrupole_coupling_size_MHz": 51.7, "highest_NQR_line_MHz": 25.8}, "Mn": {"Vzz_1e21_V_per_m2": -4.85, "asymmetry": 0.5, "isotope": "55Mn", "quadrupole_coupling_size_MHz": 38.7, "highest_NQR_line_MHz": 11.1}, "O1": {"Vzz_1e21_V_per_m2": -7.36, "asymmetry": 0.78, "isotope": "17O", "quadrupole_coupling_size_MHz": 4.56, "highest_NQR_line_MHz": 1.25}, "O2": {"Vzz_1e21_V_per_m2": 9.14, "asymmetry": 0.27, "isotope": "17O", "quadrupole_coupling_size_MHz": 5.66, "highest_NQR_line_MHz": 1.67}, "O3": {"Vzz_1e21_V_per_m2": 9.14, "asymmetry": 0.26, "isotope": "17O", "quadrupole_coupling_size_MHz": 5.66, "highest_NQR_line_MHz": 1.68}, "O4": {"Vzz_1e21_V_per_m2": 4.1, "asymmetry": 0.54, "isotope": "17O", "quadrupole_coupling_size_MHz": 2.54, "highest_NQR_line_MHz": 0.724}}}, "ground_state": {"method": "r²SCAN+U", "program": "dft", "energy_above_hull_meV_per_atom": 74, "magnetic_order": "ferrimagnetic"}, "notes_on_the_results": {"notes": ["Among the atoms of Cu, Vzz lies along 2 different directions.", "By Löwdin's projections, Cu's d orbitals hold 9.32 electrons, and dxy + dx²−y² − (dxz + dyz)/2 − dz² is −0.55, with z along the axis of Vzz. These counts move charge from anions to cations, so they compare only between sites with like neighbours, and to about 0.03 electron. A positive imbalance makes Vzz more positive, but uneven p orbitals, which aren't counted, often outweigh it.", "The remaining notes are on the crystal's structure and ground state.", "The electrons with a U may settle in several states, and this is the lowest that a search found in this cell."]}, "run_times": {"this_property": ["r²SCAN+U single point with electric field gradients (26 atoms, 135 k-points, spin-polarised): 2.2 min on 16 vCPUs (AMD EPYC).", "r²SCAN+U single point (26 atoms, 135 k-points, spin-polarised): 2.6 min on 16 vCPUs (AMD EPYC).", "Together these used 76 vCPU-minutes."]}}